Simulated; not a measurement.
{"formula": "V3(PO4)4", "space_group": "C2/c", "property": "magnetic ground state among collinear orders", "method": {"name": "r²SCAN+U+rVV10 (U = 1 eV on V)", "program": "dft", "known_error": "On oxides and halides with a U in our tests, it told rightly whether a magnet has a net moment or is an antiferromagnet in 158 of 184, missed measured ordered moments by 0.3 μB on average, and gave an order to 10 of 11 that really have none. Its competing phases and elements may have used any of our builds. Put on one zero, their energies agreed within 0.13 meV per atom in nine of ten, but about one magnetic run in fifty ended in another state."}, "notes": ["The moments are spins alone, and a site's is that within a sphere whose radius is about 0.4 of its atom's shortest bond.", "A label such as V1 counts that element's sites, in the structure's order.", "A U can give moments to a compound with one d electron that really has none, as it does the metal SrVO₃, and VO₂, whose ions really pair."], "caution": "Some of these results are doubtful; see the notes after them.", "structure": {"cell": {"a": 18.607, "b": 6.321, "c": 10.733, "beta": 92.39}, "sites": [["V", "4c", 0.25, 0.25, 0], ["V", "8f", 0.1492, -0.0035, 0.2404], ["P", "8f", 0.0813, 0.1623, 0.9861], ["P", "8f", 0.2008, 0.5042, 0.7493], ["O", "8f", 0.0144, 0.2794, 0.9873], ["O", "8f", 0.0947, 0.0157, 0.1053], ["O", "8f", 0.0928, -0.0133, 0.3741], ["O", "8f", 0.1549, 0.2933, 0.9936], ["O", "8f", 0.155, 0.3109, 0.7271], ["O", "8f", 0.1561, 0.3011, 0.2674], ["O", "8f", 0.2424, 0.0304, 0.138], ["O", "8f", 0.2425, 0.0364, 0.8558]], "relaxed_in": "r²SCAN+U+rVV10 (U = 1 eV on V)", "starting_structure": "a calculated one from the Materials Project"}, "values": {"magnetic_order": "ferromagnetic", "kind_of_order_is_decided_in_this_method": false, "net_moment_μB_per_formula_unit": 3.0, "magnetisation_T": 0.11, "site_moments_μB": {"V1": 0.84, "V2": 0.77, "O2": -0.05, "O4": -0.06}, "list_of_orders": [{"order": "parallel spins", "energy_meV_per_magnetic_atom": 0}, {"order": "spins opposed in none of the V1–V2 pairs at 3.63 Å and all of the V2–V2 pairs at 5.57 Å", "energy_meV_per_magnetic_atom": 0.0}, {"order": "spins opposed in half of the V1–V2 pairs at 3.63 Å and none of the V2–V2 pairs at 5.57 Å", "energy_meV_per_magnetic_atom": 0.6}, {"order": "spins opposed in all of the V1–V2 pairs at 3.63 Å and none of the V2–V2 pairs at 5.57 Å", "energy_meV_per_magnetic_atom": 1.4}]}, "ground_state": {"method": "r²SCAN+U+rVV10", "program": "dft", "energy_above_hull_meV_per_atom": 123}, "notes_on_the_results": {"notes": ["By their coarse meshes of k-points, the list's energies can be several meV off.", "Another structure of this formula, one from the Materials Project in space group P2_1/c, lies 93 meV per atom below the crystal.", "The magnetic order is undecided, since the lowest states are too close to rank with confidence. One of them has opposed spins and no net moment, and the values are for another.", "This is the lowest state found from 21 collinear starts. The list's distances and energies, per V, are from rougher runs with fewer k-points, on the structure relaxed from parallel spins. With the full k-points, and relaxed only where that promised a gain, the best other state lies 0.1 meV per V higher. In the rougher runs, an opposed order at +3.9 meV per V has a gap in r²SCAN+U+rVV10 that is 0.23 eV wider than parallel spins'. The list leaves out further states, from +1.4 up.", "The electrons with a U may settle in several states, and this is the lowest that a search found in this cell."]}}